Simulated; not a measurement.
{"title": "A matched pair for the selective deposition of Ru: Ru(EtCp)₂, with SiMe₃(NMe₂) as the inhibitor, on Ir(111) and on SiOCH", "precursor": "Ru(EtCp)₂ [bis(ethylcyclopentadienyl)ruthenium]", "inhibitor": "SiMe₃(NMe₂) [(dimethylamino)trimethylsilane]", "co-reactant": "H₂ [hydrogen]", "series": ["Selective deposition: Ru(EtCp)₂ [bis(ethylcyclopentadienyl)ruthenium], after SiMe₃(NMe₂) [(dimethylamino)trimethylsilane], on two surfaces. The first is each member in turn, and the second is methylated amorphous SiO₂ (a model of SiOCH), with 2.8 Si–CH₃ and 1.4 OH per nm²"], "method": "Plane-wave PAW DFT, on periodic slabs. Learned potentials quenched any glass and proposed the poses and paths, and r²SCAN+rVV10 refined the lowest, so it gives the structures, bond lengths and charges. The other functionals' energies are single points on those structures, with hybrids only where the slab has a gap. A lower pose or path may exist, and only a few sorts of first reaction were searched. On a layer those were up to three sorts at what is left of the surface, and one attack on the inhibitor.", "known_errors": "Such calculations failed our test of whether they predict a measured selectivity. A kinetic rule, which we fixed beforehand, turned their energies into a call of growth on one surface, on the other, or with no selectivity. It was right for 22 of 50 published cases (44%), where always saying “no selectivity” is right for 25. Of the 25 selective cases it got 6 and had 3 backwards, and it called 9 of the other 25 selective. Where all the functionals agreed it was right for 19 of 38. On 24 further cases it got 11, as does that same guess. This tests the slabs, the energies and that rule together, and says nothing of any one energy's accuracy. The simpler comparisons of rates that are given here weren't tested themselves, and neither they nor the methods' agreement should be read as a forecast of whether or where a film grows. Each surface is one small, ideal patch, which is taken to stay as it is. A rate is that of the most reactive site that was found, however scarce, so a face with few such sites can seem as reactive as one with many. Steps, grain boundaries, dirt, later reactions, the precursor's decomposition in the gas and the growth of nuclei are left out, so a ratio of first steps' rates isn't a film's selectivity. This method's transition states missed our check against measurements: r²SCAN+rVV10 put 18 of 19, mostly of small molecules on silicon and metals, lower against the gas than experiments do, and was off by 0.38 eV on average (76% of their mean size, or 3.7 decades in a rate at 250 °C), and rev-vdW-DF2 by 0.30 eV (59%). A second check judged r²SCAN+rVV10's mean errors by pass marks that we fixed beforehand. Its measurements are mostly of small molecules, and its desorptions mostly of weakly bound ones, near 200 K. The 55 free-energy barriers to desorption from metals were 22% off, mostly too high, which passes, but is no better than guessing one value for all (rev-vdW-DF2 was 30% off, mostly too low, and misses). Without Au and Ag r²SCAN+rVV10's error is 32%, which would miss. The 31 on bare oxides and graphite were 18% off, which passes (rev-vdW-DF2 was 29% off, and misses). The 20 prefactors of desorption were 1.5 decades off, mostly too high, which only just passes, but is no better than guessing one value for all. The 16 free-energy barriers to a first reaction on metals were 26% off, mostly too low, which misses (rev-vdW-DF2 was 26% off, mostly too low, and misses). The 14 free-energy barriers to a layer's decomposition on metals were 51% off, mostly too high, which misses, and is no better than guessing one value for all (rev-vdW-DF2 was 50% off, and misses). The worst was four times too high, in a perfect layer that left its fragments no free site, and 3 more layers gave no value. The 10 chances that a precursor reacts at a collision were 4.2 decades off, too high in 8, which misses, and is no better than guessing one value for all (rev-vdW-DF2 was 4.0 decades off, too high in 8, and misses). About half of those references are our estimates from the dose that saturates a face, whereas the calculation is for its best site. The 12 chances that H₂ or CH₄ reacts at a collision with a metal were 1.6 decades off, too high in 12, which passes (rev-vdW-DF2 was 1.0 decades off, too high in 10, and passes). The 43 full layers' densities were 27% off, which misses. On metals the outcome was right for 42 of 43 molecules that react on heating, and 18 of 27 that leave whole, which misses. Another 5 of its slowest cases hadn't ended. No rate was checked for a precursor of Mo, Ru or Hf, on a native oxide, or for any precursor on a layer. The SiOCH slab may not be in its lowest form. ", "definitions": "Energies are electronic ones, in eV, with no zero-point term. A binding energy, a top and a reaction energy count from the surface and the molecule apart, and are negative where they lie lower. A reaction's top is its highest saddle, or what stands in for one, and its products may lie higher still. Its barrier is that top above the whole molecule's bound state, as it's given. No barrier was searched between that state and the gas or a path's start, so the desorption barrier is taken as the binding's size. A reaction's values are those of the site where its path was followed, and its product may lie lower at another. A table of the fastest reaction's rates takes each method's own fastest at each temperature. But on a layer each reaction's way in from the gas was followed too, and gives the top where it's the harder step. A layer's loss counts from the intact layer, with any co-reactant apart. It's that of one of the better-held molecules, so a weaker one may go sooner, and the last ones later. A method that has no value for it is given r²SCAN+rVV10's in the fates. Those and the uptakes are a freshly dosed layer's, before any co-reactant. A star marks what is bound to the surface, and ·H a molecule or ligand that has taken up a hydrogen.", "rates": {"about": "Rates are by transition-state theory, from each named method's energies on r²SCAN+rVV10's structures, with a value for each temperature. The spread is the range of the methods' logarithms. rev-vdW-DF2 and optB88-vdW are close kin, so their agreement shows little. Gases are ideal, with their translation, rigid rotation, symmetry number and spin. Calculated vibrations are r²SCAN+rVV10's harmonic ones, of the whole molecule and of the surface's light atoms that it engages. A small imaginary one counts as real, and any under 50 cm⁻¹ is raised to that. Estimated vibrations come from a rule of ours, which turns a gas's rigid motions into soft vibrations and is fitted to calculated ones, so their prefactors are only typical ones. On 919 calculated states, most of them outside that fit, it misses the free energy's thermal part by 12% on average (about 13-fold in a rate at 280 °C), and by far more with bulky ligands, so it's shifted to match a like calculated state where there is one. For a bulky precursor that is bonded or reacting on an insulator's layer, that shift instead comes from fits of ours to how tightly its structure is held, made on about 4,000 calculated states. With each face left out in turn, they miss those states' thermal part by 5% on average (about threefold in a rate at 250 °C). They're less sure in the most crowded states, and at a top that is no saddle. On a conductor's layer the same fits are used, and are less sure, since they were made on insulators. They're corrected there by half of their mean miss on the clean face, for that precursor or else for others. Every site is taken to cover 0.2 nm², to match the calculated one, to ignore its neighbours and to trap each molecule that strikes it while it's empty. Desorption follows from that by detailed balance. “At once” marks a constant over kT/h, about 10¹³ s⁻¹, where this theory fails and no spread is given. A reaction's rate is how fast an unreacted site is converted for good, if that were its only reaction. A product can fall back until its by-product leaves, or until a further step uses it up, which is assumed to take a second. Only the time that a site spends unreacted is counted, so a rate can exceed that step's. A layer's group that leaves as a molecule counts as lost only once it's in the gas. An H atom that splits off an arriving molecule on a metal is assumed not to return. The rate includes the wait for a molecule, so it can't exceed the collisions, and methods that all reach that limit may still differ on the barrier. Tunnelling, other conformers and a weakly bound molecule's free gliding are left out, so the spread isn't the whole error. These are single steps on an ideal face, and not rates of growth.", "celsius": [150, 250, 350], "pressures_Pa": {"precursor": 10, "inhibitor": 100, "co-reactant": 100}}, "surfaces": {"Ir(111)": {"is": "bare Ir(111)", "work_function_eV": {"r²SCAN+rVV10": 5.63}}, "SiOCH": {"is": "methylated amorphous SiO₂ (a model of SiOCH), with 2.8 Si–CH₃ and 1.4 OH per nm²", "note": "This is one patch of 1.5 nm² of one glass, whose sites differ from each other and from other patches'. It has strained small rings, and hollows about 5 Å deep. Its methyls are all on top, where a real low-k film also has them inside, and often pores.", "slab's_band_edges_from_the_vacuum_eV": {"r²SCAN+rVV10": {"highest_filled": -7.73, "lowest_empty": -1.43}, "HSE06-D3(BJ)": {"highest_filled": -8.57, "lowest_empty": -1.24}}}}, "precursor_on_the_clean_surfaces": {"Ir(111)": {"cell": "1.02 nm², 64 atoms before the gas, 3×3 k-points and 570 eV", "doubts": ["Some of these results are doubtful; see the notes after them."], "whole_molecule": {"held_by": "3 bonds between its Ru and the face's Ir and 4 bonds between its C and the face's Ir", "shortest_distances_Å": {"its Ru to the face's Ir": 2.49, "its C to the face's Ir": 2.1}, "its_most_stretched_bond": "Ru–C, by 109%", "bader_charge_of_the_bound_molecule_e": 0.14, "binding_energy_eV": {"r²SCAN+rVV10": -2.97, "rev-vdW-DF2": -2.46, "optB88-vdW": -2.47, "spread": "0.51 eV (17%)"}, "vibrations": "calculated", "desorption": {"log10_prefactor_per_second_at_250_C": 19.4, "log10_rate_constant_per_second": {"r²SCAN+rVV10": [-16.2, -9.4, -4.8], "rev-vdW-DF2": [-10.1, -4.4, -0.6], "optB88-vdW": [-10.2, -4.5, -0.7], "spread": [6.1, 5.0, 4.2]}}}, "fastest_reaction_by_r²SCAN+rVV10_at_250_C": {"equation": "Ru(EtCp)₂ → C₁₄H₁₇Ru* + H*, by C–H scission", "doubts": ["Some of these results are doubtful; see the notes after them."], "sort": "scission of one of its C–H bonds", "lengths_at_its_top_Å": {"C–H, parting": 1.46}, "bader_charge_of_the_gas's_atoms_at_its_end_e": -0.08, "reaction_energy_eV": {"r²SCAN+rVV10": -2.85, "rev-vdW-DF2": -2.24, "optB88-vdW": -2.22, "spread": "0.63 eV (22%)"}, "vibrations": "calculated and estimated", "log10_prefactor_per_second_at_250_C": 13.3, "notes_on_the_results": {"doubts": ["By r²SCAN+rVV10 at 250 °C its H could return within a second, so its rate holds only if that H is carried off.", "On its path the molecule comes near its periodic image, so the values include that contact.", "Its reaction energy is that of a lower form of the product, to which no way was calculated."]}}, "other_reactions": [{"equation": "Ru(EtCp)₂ → Ru(EtCp)* + EtCp*", "doubts": ["Some of these results are doubtful; see the notes after them."], "r²SCAN+rVV10": {"reaction_energy_eV": -3.47}, "notes_on_the_results": {"doubts": ["One of its bonds parts where no saddle was located, so its saddle is that of another stage.", "On its path the molecule comes near its periodic image, so the values include that contact.", "Its reaction energy is that of a lower form of the product, to which no way was calculated."]}}], "notes_on_the_results": {"doubts": ["The bound molecule comes within 2.5 Å of its periodic image, so its energy includes that contact.", "The bound molecule has a bond far longer than in the gas (Ru–C, by 109%), so it's only loosely called whole. Its binding, and the barriers that count from it, are those of a molecule that has already opened or partly come apart."]}}, "SiOCH": {"cell": "1.45 nm², 109 atoms before the gas, 1×1 k-points and 540 eV", "whole_molecule": {"held_by": "no bond or hydrogen bond, going by distances", "shortest_distances_Å": {"its C to the face's H": 2.1}, "bader_charge_of_the_bound_molecule_e": 0.03, "binding_energy_eV": {"r²SCAN+rVV10": -0.84, "rev-vdW-DF2": -0.77, "optB88-vdW": -1.1, "HSE06-D3(BJ)": -0.97, "ωB97M-V": -0.9, "spread": "0.33 eV (39%)"}, "vibrations": "calculated", "desorption": {"log10_prefactor_per_second_at_250_C": 17.3, "log10_rate_constant_per_second": {"r²SCAN+rVV10": [8.6, 10.3, 11.4], "rev-vdW-DF2": [9.3, 10.9, 11.9], "optB88-vdW": [5.5, 7.8, 9.3], "HSE06-D3(BJ)": [7.0, 9.0, 10.3], "ωB97M-V": [7.8, 9.6, 10.8], "spread": [3.8, 3.1, 2.6]}}}, "fastest_reaction_by_r²SCAN+rVV10_at_250_C": {"equation": "O–H* + Ru(EtCp)₂ → O–Ru(EtCp)* + EtCpH", "doubts": ["Some of these results are doubtful; see the notes after them."], "sort": "exchange of its EtCp with the face's O–H", "lengths_at_its_top_Å": {"O–H, parting": 1.24, "H–C, forming": 1.35, "Ru–O, forming": 2.17}, "reaction_energy_with_the_by_product_in_the_gas_eV": {"r²SCAN+rVV10": 1.98, "rev-vdW-DF2": 1.89, "optB88-vdW": 1.57, "HSE06-D3(BJ)": 1.96, "ωB97M-V": 2.02, "spread": "0.45 eV (23%)"}, "desorption_barrier_of_the_by_product_eV": {"r²SCAN+rVV10": 1.73, "rev-vdW-DF2": 1.62, "optB88-vdW": 1.71, "HSE06-D3(BJ)": 1.57, "ωB97M-V": 1.57, "spread": "0.16 eV (9%)"}, "vibrations": "calculated", "log10_prefactor_per_second_at_250_C": 12.2, "notes_on_the_results": {"doubts": ["A stretch of its way has no located saddle, and a higher one may lie there."]}}}}, "inhibitor_on_the_clean_surfaces": {"Ir(111)": {"cell": "1.02 nm², 64 atoms before the gas, 3×3 k-points and 570 eV", "whole_molecule": {"held_by": "1 bond between its N and the face's Ir", "shortest_distances_Å": {"its N to the face's Ir": 2.31}, "its_most_stretched_bond": "Si–N, by 6%", "bader_charge_of_the_bound_molecule_e": 0.18, "binding_energy_eV": {"r²SCAN+rVV10": -1.42, "rev-vdW-DF2": -1.08, "optB88-vdW": -1.17, "spread": "0.34 eV (24%)"}, "vibrations": "calculated", "desorption": {"log10_prefactor_per_second_at_250_C": 18.8, "log10_rate_constant_per_second": {"r²SCAN+rVV10": [2.7, 5.8, 7.9], "rev-vdW-DF2": [6.7, 9.0, 10.6], "optB88-vdW": [5.7, 8.2, 9.9], "spread": [4.0, 3.2, 2.7]}}}, "fastest_reaction_by_r²SCAN+rVV10_at_250_C": {"equation": "SiMe₃(NMe₂) → C₅H₁₄NSi* + H*, by C–H scission", "doubts": ["Some of these results are doubtful; see the notes after them."], "sort": "scission of one of its C–H bonds", "lengths_at_its_top_Å": {"C–H, parting": 1.39}, "bader_charge_of_the_gas's_atoms_at_its_end_e": -0.09, "reaction_energy_eV": {"r²SCAN+rVV10": -1.91, "rev-vdW-DF2": -1.47, "optB88-vdW": -1.49, "spread": "0.44 eV (23%)"}, "vibrations": "calculated", "log10_prefactor_per_second_at_250_C": 11.6, "notes_on_the_results": {"doubts": ["By r²SCAN+rVV10 at 250 °C its H could return within a second, so its rate holds only if that H is carried off.", "Its reaction energy is that of a lower form of the product, to which no way was calculated."]}}, "other_reactions": [{"equation": "SiMe₃(NMe₂) → SiMe₃* + NMe₂*", "doubts": ["Some of these results are doubtful; see the notes after them."], "r²SCAN+rVV10": {"reaction_energy_eV": -1.8}, "notes_on_the_results": {"doubts": ["Its reaction energy is that of a lower form of the product, to which no way was calculated."]}}]}, "SiOCH": {"cell": "1.45 nm², 109 atoms before the gas, 1×1 k-points and 540 eV", "whole_molecule": {"held_by": "1 hydrogen bond between its N and the face's H", "shortest_distances_Å": {"its N to the face's H": 1.68}, "bader_charge_of_the_bound_molecule_e": 0.08, "binding_energy_eV": {"r²SCAN+rVV10": -0.84, "rev-vdW-DF2": -0.79, "optB88-vdW": -0.98, "HSE06-D3(BJ)": -0.88, "ωB97M-V": -0.82, "spread": "0.19 eV (23%)"}, "vibrations": "calculated", "desorption": {"log10_prefactor_per_second_at_250_C": 18.2, "log10_rate_constant_per_second": {"r²SCAN+rVV10": [9.3, 11.0, 12.2], "rev-vdW-DF2": [9.9, 11.5, 12.6], "optB88-vdW": [7.6, 9.7, 11.0], "HSE06-D3(BJ)": [8.8, 10.6, 11.8], "ωB97M-V": [9.5, 11.2, 12.3], "spread": [2.3, 1.8, 1.6]}}}, "fastest_reaction_by_r²SCAN+rVV10_at_250_C": {"equation": "O–H* + SiMe₃(NMe₂) → O–SiMe₃* + HNMe₂", "sort": "exchange of its NMe₂ with the face's O–H", "lengths_at_its_top_Å": {"O–H, parting": 1.65, "H–N, forming": 1.05, "Si–O, forming": 2.31}, "reaction_energy_with_the_by_product_in_the_gas_eV": {"r²SCAN+rVV10": -1.0, "rev-vdW-DF2": -0.93, "optB88-vdW": -1.06, "HSE06-D3(BJ)": -1.07, "ωB97M-V": -1.02, "spread": "0.14 eV (14%)"}, "desorption_barrier_of_the_by_product_eV": {"r²SCAN+rVV10": 0.41, "rev-vdW-DF2": 0.4, "optB88-vdW": 0.57, "HSE06-D3(BJ)": 0.46, "ωB97M-V": 0.45, "spread": "0.17 eV (41%)"}, "vibrations": "calculated", "log10_prefactor_per_second_at_250_C": 11.9}}}, "inhibitor_layers": {"Ir(111)": {"form": "a layer of SiC₅H₁₄N from SiMe₃(NMe₂), held by C–Ir and N–Ir bonds (SiMe₃(NMe₂) → SiC₅H₁₄N* + ½ H₂)", "molecules_in_the_cell": 3, "molecules_per_nm2": 1.9, "height_Å": 5.5, "bonds_to_the_face": {"C–Ir": {"for_each_molecule": 1.0, "mean_Å": 2.11}, "N–Ir": {"for_each_molecule": 1.0, "mean_Å": 2.27}}, "share_of_the_face_hidden_from_above": 0.81, "widest_opening_from_above_Å": 1.9, "widest_opening_with_one_missing_Å": 7.8, "energy_of_adding_the_first_eV": {"r²SCAN+rVV10": -1.4, "rev-vdW-DF2": -1.06, "optB88-vdW": -1.09, "spread": "0.34 eV (24%)"}, "loss_by_heat": {"equation": "SiC₅H₁₄N* → SiC₄H₁₂N* + CH* + H*", "doubts": ["Only the scission of one of each molecule's Si–C bonds was searched. Its other bonds may part far sooner.", "Some of these results are doubtful; see the notes after them."], "reaction_energy_eV": {"r²SCAN+rVV10": -1.08, "rev-vdW-DF2": -0.91, "optB88-vdW": -0.75, "spread": "0.33 eV (31%)"}, "vibrations": "calculated and estimated", "log10_rate_of_crossing_its_top_per_molecule_per_second": {"r²SCAN+rVV10": [8.3, 9.2, 9.8], "rev-vdW-DF2": [8.0, 9.0, 9.6], "optB88-vdW": [6.7, 7.9, 8.7], "spread": [1.6, 1.3, 1.1]}, "notes_on_the_results": {"doubts": ["Bonds other than its own changed too, and the energies include that.", "In SiC₅H₁₄N* → SiC₄H₁₂N* + CH* + H* nothing was followed to the gas. Its products lie where the path ended, which may be far above their lowest places. So the molecule may decompose nearly as fast as it crosses that top."]}}}, "SiOCH": {"form": "a layer of SiC₃H₉ from SiMe₃(NMe₂), held by Si–O bonds, in place of some of the face's H (SiMe₃(NMe₂) + H* → SiC₃H₉* + C₂H₇N)", "doubts": ["Some of these results are doubtful; see the notes after them."], "molecules_in_the_cell": 1, "molecules_per_nm2": 0.7, "height_Å": 3.1, "bonds_to_the_face": {"Si–O": {"for_each_molecule": 1.0, "mean_Å": 1.65}}, "share_of_the_face_hidden_from_above": 0.2, "widest_opening_from_above_Å": 10.4, "face's_protons_left_in_the_cell": {"O–H": 1}, "energy_of_adding_the_first_eV": {"r²SCAN+rVV10": -1.0, "rev-vdW-DF2": -0.94, "optB88-vdW": -1.09, "HSE06-D3(BJ)": -1.1, "ωB97M-V": -1.03, "spread": "0.16 eV (16%)"}, "loss_by_H₂": {"equation": "C₃H₉Si* + H₂ → C₃H₁₀Si + H*", "reaction_energy_with_the_by_product_in_the_gas_eV": {"r²SCAN+rVV10": 1.37, "rev-vdW-DF2": 1.31, "optB88-vdW": 1.5, "HSE06-D3(BJ)": 1.38, "ωB97M-V": 1.38, "spread": "0.19 eV (14%)"}, "vibrations": "calculated", "log10_rate_per_molecule_per_second": {"r²SCAN+rVV10": [-27.3, -21.4, -17.4], "rev-vdW-DF2": [-26.5, -20.7, -16.8], "optB88-vdW": [-27.1, -21.2, -17.2], "HSE06-D3(BJ)": [-27.5, -21.5, -17.5], "ωB97M-V": [-28.8, -22.6, -18.4], "spread": [2.3, 1.9, 1.6]}}, "notes_on_the_results": {"doubts": ["The layer that we call full hides 20% of the face, not counting the face's own groups, and has an opening 10.4 Å wide. One more molecule can be added, and only our criterion on its energy stops the layer there."]}}}, "precursor_on_a_full_layer": {"Ir(111)": {"note": "These take the layer as given, though r²SCAN+rVV10 doesn't show it to stay at 150 or 250 or 350 °C.", "not_searched": ["The products of an attack at the N that anchors the inhibitor, with a ligand going to the face's Ir didn't keep their bonds as DFT relaxed them."], "whole_molecule": {"held_by": "no bond or hydrogen bond, going by distances", "shortest_distances_Å": {"its C to an inhibitor's H": 2.46}, "height_of_its_Ru_above_the_undisturbed_layer's_highest_heavy_atom_Å": 1.0, "bader_charge_of_the_bound_molecule_e": 0.0, "binding_energy_eV": {"r²SCAN+rVV10": -0.89, "rev-vdW-DF2": -0.75, "optB88-vdW": -1.03, "spread": "0.28 eV (31%)"}, "vibrations": "estimated", "desorption": {"log10_prefactor_per_second_at_250_C": 18.2, "log10_rate_constant_per_second": {"r²SCAN+rVV10": [8.9, 10.7, 11.9], "rev-vdW-DF2": [10.6, 12.1, 13.0], "optB88-vdW": [7.3, 9.4, 10.8], "spread": [3.3, 2.7, 2.2]}}}, "fastest_reaction_by_r²SCAN+rVV10_at_250_C": {"equation": "Ru(EtCp)₂ → C₁₄H₁₇Ru* + H*, by C–H scission", "doubts": ["Some of these results are doubtful; see the notes after them."], "sort": "scission of one of its C–H bonds", "lengths_at_its_top_Å": {"C–H, parting": 1.55}, "reaction_energy_eV": {"r²SCAN+rVV10": -0.15, "rev-vdW-DF2": 0.13, "optB88-vdW": -0.08, "spread": "0.28 eV (187%)"}, "vibrations": "estimated", "log10_prefactor_per_second_at_250_C": 12.5, "notes_on_the_results": {"doubts": ["By r²SCAN+rVV10 at 250 °C its H could return within a second, so its rate holds only if that H is carried off."]}}}, "SiOCH": {"cell": "1.45 nm², with 121 atoms in the slab and its layer, 1×1 k-points and a cutoff of 540 eV", "whole_molecule": {"held_by": "no bond or hydrogen bond, going by distances", "shortest_distances_Å": {"its C to the face's H": 2.61}, "height_of_its_Ru_above_the_undisturbed_layer's_highest_heavy_atom_Å": 0.3, "bader_charge_of_the_bound_molecule_e": 0.01, "binding_energy_eV": {"r²SCAN+rVV10": -0.72, "rev-vdW-DF2": -0.67, "optB88-vdW": -0.98, "HSE06-D3(BJ)": -0.82, "ωB97M-V": -0.82, "spread": "0.31 eV (43%)"}, "vibrations": "estimated", "desorption": {"log10_prefactor_per_second_at_250_C": 18.2, "log10_rate_constant_per_second": {"r²SCAN+rVV10": [10.9, 12.4, "at once"], "rev-vdW-DF2": [11.6, 12.9, "at once"], "optB88-vdW": [7.9, 9.9, 11.2], "HSE06-D3(BJ)": [9.7, 11.4, 12.5], "ωB97M-V": [9.7, 11.4, 12.5], "spread": [3.7, 3.0, null]}}}, "fastest_reaction_by_r²SCAN+rVV10_at_250_C": {"equation": "O–H* + Ru(EtCp)₂ → O–Ru(EtCp)* + EtCpH", "sort": "exchange of its EtCp with the face's O–H", "lengths_at_its_top_Å": {"O–H, parting": 1.26, "H–C, forming": 1.35, "Ru–O, forming": 2.14}, "reaction_energy_with_the_by_product_in_the_gas_eV": {"r²SCAN+rVV10": 2.46, "rev-vdW-DF2": 2.47, "optB88-vdW": 2.09, "HSE06-D3(BJ)": 2.47, "ωB97M-V": 2.47, "spread": "0.38 eV (15%)"}, "desorption_barrier_of_the_by_product_eV": {"r²SCAN+rVV10": 1.43, "rev-vdW-DF2": 1.43, "optB88-vdW": 1.5, "HSE06-D3(BJ)": 1.28, "ωB97M-V": 1.28, "spread": "0.22 eV (15%)"}, "vibrations": "estimated", "log10_prefactor_per_second_at_250_C": 12.8}}}, "precursor_on_a_layer_with_one_molecule_missing": {"Ir(111)": {"note": "These take the layer as given, though r²SCAN+rVV10 doesn't show it to stay at 150 or 250 or 350 °C.", "not_searched": ["No further reaction was searched, since in the learned potential the precursor reacts freely with the face itself."], "whole_molecule": {"held_by": "no bond or hydrogen bond, going by distances", "shortest_distances_Å": {"its H to the face's Ir": 2.55}, "height_of_its_Ru_above_the_undisturbed_layer's_highest_heavy_atom_Å": -0.4, "bader_charge_of_the_bound_molecule_e": -0.05, "binding_energy_eV": {"r²SCAN+rVV10": -1.33, "rev-vdW-DF2": -1.12, "optB88-vdW": -1.44, "spread": "0.32 eV (24%)"}, "vibrations": "estimated", "desorption": {"log10_prefactor_per_second_at_250_C": 18.2, "log10_rate_constant_per_second": {"r²SCAN+rVV10": [3.7, 6.5, 8.4], "rev-vdW-DF2": [6.3, 8.6, 10.1], "optB88-vdW": [2.4, 5.5, 7.5], "spread": [3.9, 3.1, 2.6]}}}}, "SiOCH": "The cell holds one molecule, so this is the clean surface."}, "comparison": {"about": "These are calculated steps on ideal slabs, and no forecast of whether or where a film grows, even where the methods agree. A rule that we built on such steps called 22 of 50 published cases of selective deposition rightly (44%), where always saying “no selectivity” gets 25. What follows comes from the same states as the rates above. The precursor's uptake is how often an empty site gains it for at least a second. Where the bound molecule stays that long, every collision is assumed to count, less any that a calculated saddle before that state turns back. Otherwise it's the collisions times the chance of its likeliest reaction that leaves its central atom there. It has a range where a product can fall back or carry that atom off, or where the whole molecule, if it ignored its neighbours, would fill most sites but leaves within a second, as the further step that uses that state up takes a second or no time. Where r²SCAN+rVV10 has a by-product leave within that second, its calculated exit is the further step, and gives no range. By our own criterion the inhibitor stays where a lone molecule takes the layer's form within 100 s at 100 Pa, and then can't return to the gas within a second. A form that loses an H to a metal, or an acidic one to a bare metallic nitride's N or a metal's adsorbed O (whose hop to the metal is assumed), stays instead unless it's over 0.2 eV uphill in free energy, with that H adsorbed or gone as H₂ at 0.1 Pa, and always where we lack the H's energy. The layer is then taken to be complete, unless heat removes one of its molecules, or takes one over the top of a scission on a metal (other than a β hydrogen's), within a second, which may only thin it, and the precursor then has no rate. Nor has it where a form that wouldn't last crosses such a top, or loses one of two fragments other than H, sooner than it returns to the gas. Otherwise, where no form stays the surface is taken to be clean, though a few molecules may still break there, and where only another form does, whose layer wasn't calculated, the precursor has no rate. A layer is full by our own cut-off on what a further molecule gains, and a missing molecule's site is as it was before the inhibitor came. Further bonds, cross-links and reactions of a molecule's leftover ligands are left out, and only a few sorts of loss were searched. A form that has given off a by-product is assumed not to return, though on a hydroxylated oxide it might, by taking a neighbouring OH's proton.", "the_inhibitor's_fate": {"Ir(111)": {"note": "These leave out a possible way of decomposing, which wasn't searched.", "r²SCAN+rVV10": ["thins or decomposes", "thins or decomposes", "thins or decomposes"], "rev-vdW-DF2": ["thins or decomposes", "thins or decomposes", "thins or decomposes"], "optB88-vdW": ["thins or decomposes", "thins or decomposes", "thins or decomposes"]}, "SiOCH": {"note": "These leave out its decomposition, which has no calculated rate.", "r²SCAN+rVV10": ["stays", "stays", "stays"], "rev-vdW-DF2": ["stays", "stays", "stays"], "optB88-vdW": ["stays", "stays", "stays"], "HSE06-D3(BJ)": ["stays", "stays", "stays"], "ωB97M-V": ["stays", "stays", "stays"]}}, "log10_of_the_precursor's_uptake_on_Ir(111)_over_that_on_SiOCH": {"without the inhibitor": {"r²SCAN+rVV10": ["18.8 to 22.8", 18.6, 15.6], "rev-vdW-DF2": ["19.1 to 22.0", 17.8, 15.0], "optB88-vdW": ["14.4 to 18.1", 14.7, 12.4], "spread": [4.7, 3.9, 3.2]}}, "at_250_C": {"the inhibitor": "By r²SCAN+rVV10, on Ir(111) the inhibitor thins or decomposes, and on SiOCH it stays. On Ir(111) the layer's form lasts only if the H that it loses is carried off. On Ir(111) heat breaks up a better-held molecule of the layer in very roughly 10^-9 s (SiC₅H₁₄N* → SiC₄H₁₂N* + CH* + H*, -1.1 eV), though its fragments may rejoin. What that leaves can differ from the calculated gap. On SiOCH one more molecule would still lower the free energy, by about 0.4 eV, so a real layer may be denser, and may block better. On SiOCH the layer that we call full hides only 20% of the face, not counting any groups of the face's own. On SiOCH no rate is given for the layer's loss by heat.", "without the inhibitor": "By r²SCAN+rVV10, on Ir(111) the precursor binds by 3.0 eV and stays, and is assumed to be taken up at every collision, which is an upper limit, as any barrier on its way in is left out. On Ir(111) its bound state already has a bond far longer than in the gas, and so is partly reacted. On SiOCH the precursor is taken up by reacting (O–H* + Ru(EtCp)₂ → O–Ru(EtCp)* + EtCpH), at under 10^-10 s⁻¹. On SiOCH part of that reaction's way has no calculated top, so the rate may be too high. Its calculated uptake is at least tenfold faster on Ir(111) by all 3 methods."}}, "run_times": {"about": "Measured hours of all the calculations that this pair draws on, most of which other records share. A card is a GPU.", "programs": ["dft", "dft", "PET-MAD-S 1.6.0", "dft-python", "simple-dftd3 1.7"], "r²SCAN+rVV10": {"core_hours": 2557.32, "card_hours": 0.04}, "rev-vdW-DF2": {"core_hours": 213.09}, "optB88-vdW": {"core_hours": 245.21}, "HSE06-D3(BJ)": {"core_hours": 0.42, "card_hours": 0.15}, "ωB97M-V": {"core_hours": 1.03, "card_hours": 0.32}, "searches, and other runs": {"core_hours": 519.67, "card_hours": 0.21}}}